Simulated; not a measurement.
{"formula": "V2WMo2", "space_group": "R-3m", "property": "relaxed structure and formation energy", "method": {"name": "r²SCAN", "program": "dft", "known_error": "On alloys and other crystals with few anions or none in our tests, it missed measured formation enthalpies by 0.05 eV per atom and volumes by 1.5% on average. Its competing phases and elements may have used any of our builds. Put on one zero, their energies agreed within 0.13 meV per atom in nine of ten, but about one magnetic run in fifty ended in another state."}, "notes": ["A learned potential took the relaxation's first steps, and DFT finished it. No distortion of lower symmetry was looked for, except any that an order of spins or orbitals brings, so the crystal may be unstable against one.", "The values with spin–orbit coupling rest on a further run, with no atom moved. All the others leave it out.", "The hull is built from a list of measured and predicted phases of these elements, in the same method. Most of those were relaxed by a learned potential and then loosely by DFT, which in a few left the potential's cell as it was.", "In our tests the cohesive energies of 22 transition metals missed by 0.4 eV per atom on average, and a compound carries its elements' errors in proportion.", "The states at the Fermi level are averaged over about 0.1 eV.", "The formation energy is relative to bcc V, bcc W and bcc Mo."], "structure": {"cell": {"a": 4.346, "c": 13.44}, "sites": [["V", "6c", 0, 0, 0.3979], ["W", "3a", 0, 0, 0], ["Mo", "6c", 0, 0, 0.2002]], "relaxed_in": "r²SCAN", "before_relaxation": {"source": "a calculated one from the Alexandria database", "space_group": "R-3m", "cell": {"a": 4.375, "c": 13.491}, "sites": [["V", "6c", 0, 0, 0.3983], ["W", "3a", 0, 0, 0], ["Mo", "6c", 0, 0, 0.2003]]}}, "values": {"formation_energy_eV_per_atom": -0.118, "energy_above_hull_meV_per_atom": 6, "cohesive_energy_eV_per_atom": 5.83, "band_gap_eV": 0.0, "states_at_fermi_level_per_eV_per_atom": 0.53, "unenhanced_sommerfeld_coefficient_mJ_per_K2_per_mol_of_atoms": 1.26, "density_g_per_cm3": 10.82, "volume_Å3_per_atom": 14.66, "magnetic_order": "none", "formation_energy_with_spin_orbit_eV_per_atom": -0.111, "band_gap_with_spin_orbit_eV": 0.0, "states_at_fermi_level_with_spin_orbit_per_eV_per_atom": 0.53, "dimensions_of_bonding": 3, "is_polar": false, "nearest_neighbours_Å": {"V–Mo": 2.66, "V–W": 2.66}, "neighbours": {"V": "3 W at 2.66 Å, 7 Mo (1 at 2.66, 3 at 2.67 and 3 at 3.10 Å) and 4 V (1 at 2.74 and 3 at 3.05 Å)", "W": "6 V at 2.66 Å and 8 Mo (2 at 2.69 and 6 at 3.08 Å)", "Mo": "7 V (1 at 2.66, 3 at 2.67 and 3 at 3.10 Å), 3 Mo at 2.67 Å and 4 W (1 at 2.69 and 3 at 3.08 Å)"}, "lowest_mixture_of_other_formulas": [{"formula": "V4Mo5", "space_group": "C2/m", "share_of_atoms": 0.45, "formation_energy_eV_per_atom": -0.135, "structure_is_from": "OQMD"}, {"formula": "VW2", "space_group": "I4/mmm", "share_of_atoms": 0.3, "formation_energy_eV_per_atom": -0.096, "structure_is_from": "OQMD"}, {"formula": "V2Mo3", "space_group": "R-3m", "share_of_atoms": 0.25, "formation_energy_eV_per_atom": -0.137, "structure_is_from": "Alexandria"}], "energy_above_that_mixture_meV_per_atom": 6}, "notes_on_the_results": {"notes": ["Another structure of this formula, one from Alexandria in space group C2/m, lies 2 meV per atom below the crystal, which counts as a tie, and has nearly the same volume.", "No lower state came from starting with parallel or opposed spins."]}, "run_times": {"relaxation_and_ground_state": ["The learned potential PET-OMat, first guess at the structure, which DFT may not use (5 atoms): 6 s on 4 vCPUs (AMD EPYC).", "r²SCAN single point, 10 runs: from 6 s (5 atoms, 448 k-points, spin-polarised, light settings) to 23 s (10 atoms, 256 k-points, spin-polarised, light settings) on 4 vCPUs, summing to 2.0 min.", "r²SCAN single point, 2 runs (10 atoms, 256 k-points, spin-polarised, light settings): 8 to 16 s each on 16 vCPUs (Intel Xeon).", "r²SCAN relaxation (5 atoms, 675 k-points, 6 steps): 23 s on 4 vCPUs (Intel Xeon).", "r²SCAN single point with band energies (5 atoms, 675 k-points, bands at 292 k-points): 22 s on 4 vCPUs (Intel Xeon).", "r²SCAN single point with density of states (5 atoms, 245 k-points, 1,960-point k-mesh for the density of states): 7 s on 4 vCPUs (AMD EPYC).", "r²SCAN+SOC single point with density of states (5 atoms, 245 k-points, 1,960-point k-mesh for the density of states): 11 s on 16 vCPUs (Intel Xeon).", "Together these used 21 vCPU-minutes."]}}